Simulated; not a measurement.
{"formula": "Cr5Mn6Al", "space_group": "Cmmm", "property": "relaxed structure and formation energy", "method": {"name": "r²SCAN", "program": "dft", "known_error": "On magnetic metals in our tests, it missed measured formation enthalpies by 0.08 eV per atom and volumes by 2% on average. Its competing phases and elements may have used any of our builds. Put on one zero, their energies agreed within 0.13 meV per atom in nine of ten, but about one magnetic run in fifty ended in another state."}, "notes": ["A learned potential took the relaxation's first steps, and DFT finished it. No distortion of lower symmetry was looked for, except any that an order of spins or orbitals brings, so the crystal may be unstable against one.", "The hull is built from a list of measured and predicted phases of these elements, in the same method. Most of those were relaxed by a learned potential and then loosely by DFT, which in a few left the potential's cell as it was.", "In our tests the cohesive energies of 22 transition metals missed by 0.4 eV per atom on average, and a compound carries its elements' errors in proportion.", "The states at the Fermi level are averaged over about 0.1 eV.", "A label such as Cr1 counts that element's sites, in the structure's order.", "The formation energy is relative to antiferromagnetic bcc Cr, antiferromagnetic δ-Mn (lower in r²SCAN than its usual form) and fcc Al.", "Our list of phases has no other structure of this formula, so none was compared.", "r²SCAN puts the magnetic metals Cr, Fe and Co too low in energy beside many of their compounds, so one that has been made can seem unstable, most of all where that element is among its competing phases. In our tests, the formation energies of CoSb, Co₂P, Zr₂Co, HfCo₂, FeGe, FeSi and Cr₃Si lay about 0.1 to 0.2 eV per atom above measured ones, but those of Pt's alloys with Cr or Fe (CrPt₃, FePt, FePt₃ and Fe₃Pt) lay about as far below.", "r²SCAN can give a metal moments that are too large, or that the real one lacks, and can choose the wrong order.", "r²SCAN's large moments on Cr or Mn made several metals' volumes over 5% too large in our tests."], "structure": {"cell": {"a": 4.272, "b": 12.836, "c": 6.214}, "sites": [["Cr", "2a", 0, 0, 0], ["Cr", "4i", 0, 0.3324, 0], ["Cr", "4j", 0, 0.3363, 0.5], ["Mn", "4l", 0, 0.5, 0.2402], ["Mn", "8n", 0, 0.1693, 0.2477], ["Al", "2d", 0, 0, 0.5]], "relaxed_in": "r²SCAN", "before_relaxation": {"source": "a calculated one from the Alexandria database", "space_group": "Cmmm", "cell": {"a": 3.993, "b": 11.975, "c": 5.659}, "sites": [["Cr", "2a", 0, 0, 0], ["Cr", "4i", 0, 0.3316, 0], ["Cr", "4j", 0, 0.3362, 0.5], ["Mn", "4l", 0, 0.5, 0.2453], ["Mn", "8n", 0, 0.1695, 0.2481], ["Al", "2d", 0, 0, 0.5]]}}, "values": {"formation_energy_eV_per_atom": -0.044, "energy_above_hull_meV_per_atom": 18, "cohesive_energy_eV_per_atom": 3.41, "band_gap_eV": 0.0, "states_at_fermi_level_per_eV_per_atom": 0.6, "unenhanced_sommerfeld_coefficient_mJ_per_K2_per_mol_of_atoms": 1.42, "density_g_per_cm3": 6.01, "volume_Å3_per_atom": 14.2, "magnetic_order": "ferrimagnetic", "kind_of_order_is_decided_in_this_method": true, "net_moment_μB_per_formula_unit": 7.29, "dimensions_of_bonding": 3, "is_polar": false, "nearest_neighbours_Å": {"Cr–Mn": 2.6, "Mn–Al": 2.68}, "neighbours": {"Cr1": "8 Mn (4 at 2.61 and 4 at 2.66 Å), 4 Cr at 3.03 Å and 2 Al at 3.11 Å", "Cr2": "8 Mn (2 at 2.60, 2 at 2.62 and 4 at 2.63 Å) and 6 Cr (2 at 3.01, 2 at 3.03 and 2 at 3.11 Å)", "Cr3": "8 Mn (6 at 2.65 and 2 at 2.66 Å), 2 Al at 3.00 Å and 4 Cr (2 at 3.08 and 2 at 3.11 Å)", "Mn1": "6 Cr (2 at 2.61, 2 at 2.62 and 2 at 2.65 Å), 2 Al at 2.68 Å and 5 Mn (1 at 2.99 and 4 at 3.05 Å)", "Mn2": "7 Cr at 2.60 to 2.66 Å, 1 Al at 2.68 Å and 6 Mn at 2.98 to 3.14 Å", "Al": "8 Mn at 2.68 Å and 6 Cr (4 at 3.00 and 2 at 3.11 Å)"}, "lowest_mixture_of_other_formulas": [{"formula": "Cr", "share_of_atoms": 0.417}, {"formula": "Mn3Al", "space_group": "I4/mmm", "share_of_atoms": 0.333, "formation_energy_eV_per_atom": -0.186, "structure_is_from": "our own calculations"}, {"formula": "Mn", "share_of_atoms": 0.25}], "energy_above_that_mixture_meV_per_atom": 18}, "run_times": {"relaxation_and_ground_state": ["The learned potential PET-OMat, first guess at the structure, which DFT may not use (12 atoms): 14 s on 4 vCPUs (AMD EPYC).", "r²SCAN single point, 2 runs (12 atoms, spin-polarised): 58 s (72 k-points) and 1.8 min (320 k-points, light settings) on 4 vCPUs (AMD EPYC).", "r²SCAN relaxation, 6 runs (spin-polarised): from 20 s (12 atoms, 240 k-points, 4 steps) to 78 s (12 atoms, 216 k-points, 19 steps) on 16 vCPUs (AMD EPYC), summing to 3.9 min.", "r²SCAN single point, 82 runs (spin-polarised): from 7 s (12 atoms, 270 k-points, light settings) to 37 s (12 atoms, 640 k-points) on 16 vCPUs (AMD EPYC), summing to 22 min.", "r²SCAN single point, 4 runs (12 atoms, 320 k-points, spin-polarised, light settings): 21 to 33 s each on 4 vCPUs (AMD EPYC), summing to 1.8 min.", "r²SCAN single point with band energies (12 atoms, 540 k-points, bands at 238 k-points, spin-polarised): 29 s on 16 vCPUs (AMD EPYC).", "Together these used 7.3 vCPU-hours."]}}